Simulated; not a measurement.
{"material": "amorphous SiO₂/largely crystalline HfO₂ with an oxide layer of 50% Li and 50% Mg", "family": "dipole layers between amorphous silica and largely crystalline hafnia", "design": {"dopant": "Li", "codopant": "Mg", "share": 50}, "added_cations_1e14_per_cm2": {"Li": 3.63, "Mg": 3.63}, "method": "Learned potentials made this structure. NEP89 quenched the two films, and PET-MAD relaxed them, and then, with every mass set to 25 u, melted the middle of the stack at 5000 K, held it at 3200 K for 4.5 ps, cooled it to 1400 K in 9 ps and then to 100 K, and relaxed it. r²SCAN at 500 eV (PAW, Γ point, dipole correction) then relaxed it for up to 12 steps, towards 0.12 eV/Å. Atoms tagged 0 stayed where the potentials put them, and those tagged 2 moved as one body. The undoped stacks' and crystalline oxides' values were calculated beforehand in the DFT code, with the same PAW files. A threshold shift is the vacuum step of a blank, which is the same stack with a layer of HfO₂, less this stack's.", "check_against_measurements": "This method missed its check: for six elements, differences between mean shifts were 0.32 V off, where 0.25 was allowed and predicting no change gives 0.44. That supports a large change's direction, and not its size. The other quantities are unchecked. No measured shift was compared for Li.", "limits": "There is no silicon channel, gate metal or fixed charge, and the layer was put at the interface by hand. The potentials have no explicit long-range electrostatics. PET-MAD's energies favour large dipoles more than r²SCAN's do, so it probably exaggerates differences between layers. The slab's free faces can set its gap. The melt's height is fixed by an assumed volume for each oxide, which the added thickness mostly repeats.", "note": "This is one small glass. Its step scatters from glass to glass by 0.6 to 1.2 V, depending on the layer, so only the mean of many is a prediction. A state's shares are as the DFT code divides it among the atoms, and another division would give other shares.", "zero_of_the_shifts": "The blank only adds HfO₂ to HfO₂, which should shift nothing, yet its vacuum step lies 0.26 ± 0.05 V from that of the stack with no layer, for an unknown cause. So the zero of these shifts is unsure by about that much, and those from the blank were mostly more negative than the measured ones.", "threshold_shift_of_all_cells_V": {"mean": -0.678, "standard_error": 0.085, "cells": 128, "mean_from_the_stack_with_no_layer": -0.414}, "r2SCAN": {"vacuum_step_hafnia_less_silica_eV": -1.429, "slab_gap_eV": 3.906, "highest_filled_state_shares": {"Si": 0.05, "O": 0.94, "Hf": 0.0, "Li": 0.01, "Mg": 0.0}, "lowest_empty_state_shares": {"Si": 0.0, "O": 0.4, "Hf": 0.6, "Li": 0.0, "Mg": 0.0}, "threshold_shift_V": -0.653, "largest_force_left_eV_per_angstrom": 0.08, "dopants": {"Li": {"effective_coordination_number": 3.37, "oxygen_bond_angstrom": 1.949, "share_of_its_oxygens_on_Si": 0.62, "share_of_its_oxygens_on_Hf": 0.38}, "Mg": {"effective_coordination_number": 3.76, "oxygen_bond_angstrom": 1.977, "share_of_its_oxygens_on_Si": 0.31, "share_of_its_oxygens_on_Hf": 0.81}}, "Si_O_Si_bridges": 41, "oxygens_on_one_Si": 14, "O_O_bonds": 0}, "structure_from_the_learned_potentials": {"cell_angstrom": [10.5, 10.5, 28.0], "elements": "Si Si Si O O Si O Si O O O O O Si O Si O Si O O O Si O O Si O O O O O Si Si Si O Si Si O Si O O O O Si O Si O O O O O Si Si O O O Si Si O O O Si O O Si O O O O O O O O Hf O O O Hf O O O O O O O O O O O Hf Hf O O O O Hf O Hf Hf Hf Hf Hf O O O O Hf O Hf O Hf Hf O O O O Hf O O Hf O Hf Hf Hf O O Hf Hf O Hf Hf O O O O Hf O O O O O O O O O Li Li O O Mg Mg Mg O Li O Mg Li O O", "tags": "10000010011110101010001000001111110011000001101000111111111011110110100012221221221222211111122111212121121212221121112221122111221221211122122111111111111111", "positions_angstrom": [[2.987, 6.049, 11.552], [4.351, 6.326, 8.987], [2.448, 8.462, 8.138], [2.838, 4.144, 6.298], [7.627, 9.33, 5.44], [5.653, 1.527, 7.888], [5.406, 0.49, 9.079], [7.677, 0.293, 6.135], [6.146, 0.677, 6.568], [2.565, 7.607, 11.906], [7.916, 7.167, 13.39], [4.257, 6.251, 10.579], [3.349, 5.336, 12.946], [7.079, 5.138, 6.241], [9.61, 8.811, 9.787], [1.261, 4.443, 6.548], [2.163, 4.918, 10.679], [0.442, 7.311, 6.489], [7.066, 1.478, 12.12], [1.574, 8.473, 6.755], [0.241, 3.421, 5.747], [9.214, 2.897, 6.063], [6.032, 5.48, 14.288], [8.537, 1.519, 5.404], [8.112, 7.9, 6.071], [5.745, 7.101, 8.829], [7.882, 7.853, 7.691], [10.353, 6.924, 7.94], [10.36, 3.622, 10.331], [0.719, 9.946, 11.452], [9.8, 7.266, 9.436], [0.481, 9.73, 9.844], [8.341, 8.726, 13.701], [0.156, 6.206, 10.298], [7.291, 6.694, 8.681], [4.309, 4.074, 6.977], [9.708, 1.419, 12.472], [8.367, 0.738, 11.655], [3.362, 9.729, 8.486], [4.557, 2.524, 7.289], [8.149, 4.062, 5.679], [8.451, 0.153, 7.553], [8.473, 1.536, 8.421], [0.628, 0.51, 8.969], [4.172, 10.259, 9.759], [7.405, 5.312, 7.832], [1.487, 8.469, 9.435], [3.285, 7.091, 8.053], [7.002, 2.208, 8.491], [9.685, 7.836, 5.636], [6.597, 0.27, 15.303], [7.587, 5.642, 13.907], [8.313, 6.595, 9.896], [1.715, 1.694, 12.336], [8.558, 5.129, 15.2], [0.584, 0.524, 12.619], [3.816, 8.671, 12.247], [8.683, 1.05, 10.039], [3.412, 10.186, 12.804], [4.376, 4.826, 8.411], [3.258, 1.168, 12.124], [8.474, 9.688, 12.336], [3.419, 0.963, 10.537], [0.793, 4.791, 9.802], [0.984, 4.418, 8.168], [4.516, 9.074, 10.803], [4.689, 7.896, 13.327], [9.368, 2.627, 7.661], [2.448, 8.135, 18.426], [7.318, 6.586, 5.506], [1.026, 5.926, 5.91], [5.529, 4.662, 6.051], [1.427, 10.006, 18.434], [3.756, 6.529, 20.773], [6.243, 1.283, 22.532], [3.756, 10.029, 20.775], [6.035, 3.037, 18.454], [6.286, 6.53, 20.576], [1.039, 6.525, 20.597], [5.017, 4.815, 18.965], [6.242, 4.781, 22.53], [3.444, 1.276, 22.593], [2.702, 9.954, 16.668], [8.683, 8.277, 22.596], [0.998, 4.776, 22.553], [6.243, 8.286, 22.526], [9.013, 3.022, 20.781], [7.953, 1.167, 15.597], [6.393, 10.172, 18.51], [3.802, 1.26, 16.472], [4.93, 6.7, 16.67], [8.068, 4.479, 12.851], [2.65, 2.025, 15.171], [6.285, 10.036, 20.572], [2.295, 6.527, 22.176], [7.128, 9.42, 14.573], [1.241, 6.534, 18.515], [4.235, 6.386, 14.668], [10.13, 1.274, 21.076], [9.081, 1.071, 17.284], [7.536, 10.028, 22.16], [10.474, 8.333, 19.018], [1.04, 10.028, 20.595], [9.991, 3.052, 16.986], [10.207, 4.853, 18.948], [2.295, 3.025, 22.176], [7.517, 1.607, 18.369], [10.128, 4.774, 21.078], [5.394, 8.345, 18.786], [7.536, 6.527, 22.163], [2.295, 10.027, 22.177], [9.012, 10.025, 20.779], [0.111, 9.911, 16.876], [5.04, 1.173, 18.951], [6.288, 3.026, 20.573], [1.026, 3.078, 18.425], [4.784, 2.922, 16.964], [8.145, 9.772, 17.717], [7.536, 3.024, 22.162], [3.443, 8.277, 22.592], [4.874, 4.779, 21.057], [2.549, 3.584, 13.971], [6.129, 6.416, 18.271], [1.04, 3.021, 20.594], [3.758, 3.028, 20.777], [9.067, 5.16, 17.183], [1.095, 8.987, 15.3], [0.031, 6.675, 16.926], [4.873, 8.28, 21.054], [4.876, 1.279, 21.056], [2.305, 1.543, 18.043], [0.999, 8.278, 22.553], [8.682, 4.774, 22.594], [5.462, 1.24, 14.697], [10.129, 8.277, 21.078], [7.301, 4.486, 17.862], [2.653, 7.709, 15.297], [7.96, 6.865, 17.635], [1.0, 1.278, 22.553], [8.686, 1.273, 22.595], [10.403, 1.178, 18.929], [9.013, 6.526, 20.784], [3.442, 4.778, 22.591], [5.606, 10.273, 16.604], [3.752, 4.556, 17.148], [0.489, 2.284, 8.978], [2.141, 4.724, 18.146], [9.696, 8.556, 14.619], [9.358, 3.637, 14.134], [5.893, 2.398, 13.209], [3.824, 8.334, 17.021], [3.221, 4.787, 15.362], [8.797, 4.815, 11.101], [4.022, 2.474, 12.7], [9.301, 8.265, 17.424], [0.366, 3.014, 11.948], [0.946, 10.445, 14.048], [0.658, 3.814, 13.649]]}, "structure_after_r2SCAN": {"cell_angstrom": [10.5, 10.5, 28.0], "elements": "Si Si Si O O Si O Si O O O O O Si O Si O Si O O O Si O O Si O O O O O Si Si Si O Si Si O Si O O O O Si O Si O O O O O Si Si O O O Si Si O O O Si O O Si O O O O O O O O Hf O O O Hf O O O O O O O O O O O Hf Hf O O O O Hf O Hf Hf Hf Hf Hf O O O O Hf O Hf O Hf Hf O O O O Hf O O Hf O Hf Hf Hf O O Hf Hf O Hf Hf O O O O Hf O O O O O O O O O Li Li O O Mg Mg Mg O Li O Mg Li O O", "tags": "10000010011110101010001000001111110011000001101000111111111011110110100012221221221222211111122111212121121212221121112221122111221221211122122111111111111111", "positions_angstrom": [[2.916, 6.16, 11.49], [4.351, 6.326, 8.987], [2.448, 8.462, 8.138], [2.838, 4.144, 6.298], [7.627, 9.33, 5.44], [5.653, 1.527, 7.888], [5.386, 0.521, 9.096], [7.677, 0.293, 6.135], [6.146, 0.677, 6.568], [2.487, 7.72, 11.815], [7.629, 7.36, 13.303], [4.233, 6.308, 10.577], [3.239, 5.484, 12.903], [7.079, 5.138, 6.241], [9.552, 8.843, 9.729], [1.261, 4.443, 6.548], [2.142, 4.98, 10.631], [0.442, 7.311, 6.489], [6.95, 1.668, 12.041], [1.574, 8.473, 6.755], [0.241, 3.421, 5.747], [9.214, 2.897, 6.063], [5.804, 5.614, 14.239], [8.537, 1.519, 5.404], [8.112, 7.9, 6.071], [5.745, 7.101, 8.829], [7.882, 7.853, 7.691], [10.353, 6.924, 7.94], [10.279, 3.702, 10.296], [0.598, 10.006, 11.39], [9.79, 7.298, 9.42], [0.406, 9.78, 9.78], [8.057, 8.905, 13.644], [0.16, 6.275, 10.305], [7.291, 6.694, 8.681], [4.309, 4.074, 6.977], [9.573, 1.479, 12.447], [8.226, 0.855, 11.622], [3.362, 9.729, 8.486], [4.557, 2.524, 7.289], [8.149, 4.062, 5.679], [8.451, 0.153, 7.553], [8.473, 1.536, 8.421], [0.548, 0.557, 8.896], [4.119, 10.334, 9.755], [7.405, 5.312, 7.832], [1.441, 8.526, 9.401], [3.285, 7.091, 8.053], [7.002, 2.208, 8.491], [9.685, 7.836, 5.636], [6.324, 0.506, 15.168], [7.339, 5.835, 13.814], [8.315, 6.6, 9.892], [1.548, 1.781, 12.241], [8.349, 5.416, 15.104], [0.449, 0.591, 12.543], [3.69, 8.817, 12.229], [8.644, 1.08, 10.031], [3.27, 10.339, 12.742], [4.376, 4.826, 8.411], [3.11, 1.313, 12.042], [8.251, 9.807, 12.267], [3.317, 1.056, 10.461], [0.755, 4.842, 9.787], [0.984, 4.418, 8.168], [4.472, 9.187, 10.83], [4.52, 8.065, 13.352], [9.368, 2.627, 7.661], [2.154, 8.42, 18.34], [7.318, 6.586, 5.506], [1.026, 5.926, 5.91], [5.529, 4.662, 6.051], [1.133, 10.312, 18.323], [3.448, 6.84, 20.648], [5.936, 1.594, 22.407], [3.448, 10.34, 20.649], [5.74, 3.342, 18.316], [5.978, 6.841, 20.45], [0.731, 6.836, 20.471], [4.72, 5.11, 18.842], [5.935, 5.092, 22.404], [3.136, 1.586, 22.468], [2.43, 10.2, 16.598], [8.375, 8.588, 22.47], [0.69, 5.087, 22.427], [5.936, 8.597, 22.4], [8.705, 3.333, 20.655], [7.687, 1.38, 15.479], [6.101, 10.482, 18.392], [3.534, 1.501, 16.39], [4.686, 6.958, 16.59], [7.872, 4.667, 12.79], [2.396, 2.21, 15.055], [5.977, 10.347, 20.446], [1.987, 6.838, 22.05], [6.834, 9.63, 14.476], [0.944, 6.841, 18.402], [4.008, 6.561, 14.642], [9.823, 1.585, 20.95], [8.793, 1.352, 17.165], [7.228, 10.338, 22.035], [10.166, 8.629, 18.895], [0.732, 10.338, 20.469], [9.711, 3.347, 16.836], [9.897, 5.161, 18.819], [1.987, 3.336, 22.05], [7.214, 1.911, 18.223], [9.82, 5.085, 20.953], [5.095, 8.646, 18.668], [7.228, 6.838, 22.037], [1.987, 10.338, 22.051], [8.705, 10.336, 20.653], [-0.171, 10.214, 16.771], [4.73, 1.474, 18.818], [5.98, 3.336, 20.447], [0.721, 3.376, 18.297], [4.495, 3.194, 16.834], [7.864, 10.07, 17.653], [7.228, 3.335, 22.036], [3.135, 8.588, 22.466], [4.566, 5.09, 20.931], [2.361, 3.779, 13.87], [5.865, 6.704, 18.188], [0.732, 3.332, 20.468], [3.451, 3.339, 20.651], [8.771, 5.484, 17.078], [0.807, 9.1, 15.283], [-0.228, 7.01, 16.78], [4.566, 8.591, 20.929], [4.568, 1.59, 20.93], [1.998, 1.836, 17.928], [0.691, 8.589, 22.427], [8.374, 5.085, 22.468], [5.224, 1.498, 14.553], [9.821, 8.588, 20.952], [7.001, 4.796, 17.716], [2.412, 7.898, 15.246], [7.694, 7.168, 17.56], [0.692, 1.589, 22.427], [8.378, 1.584, 22.469], [10.098, 1.5, 18.814], [8.705, 6.837, 20.658], [3.134, 5.089, 22.465], [5.334, 10.544, 16.484], [3.456, 4.819, 17.103], [0.487, 2.344, 8.957], [1.837, 5.021, 18.067], [9.373, 8.757, 14.612], [9.211, 3.928, 14.109], [5.728, 2.638, 13.058], [3.561, 8.588, 16.941], [2.927, 4.989, 15.307], [8.72, 4.917, 11.068], [3.832, 2.658, 12.58], [9.005, 8.578, 17.287], [0.166, 3.062, 11.92], [0.805, 10.485, 13.962], [0.483, 4.023, 13.501]]}, "run_times": ["melt and quench of 2 cells with the learned potential PET-MAD, 64 runs (158 atoms): 2,810 to 4,881 s each on 4 vCPUs (AMD EPYC, Intel Xeon).", "r²SCAN relaxation, 128 runs (158 atoms): 86 to 916 s each on 16 vCPUs (AMD EPYC, Intel Xeon).", "HSE06 single point, 4 runs (158 atoms): 367 to 1,049 s each on 16 vCPUs (AMD EPYC, Intel Xeon)."]}